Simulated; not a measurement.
{"formula": "LaMgZn17", "space_group": "R3m", "property": "relaxed structure and formation energy", "method": {"name": "r²SCAN", "program": "dft", "known_error": "On alloys and other crystals with few anions or none in our tests, it missed measured formation enthalpies by 0.05 eV per atom and volumes by 1.5% on average. Its competing phases and elements may have used any of our builds. Put on one zero, their energies agreed within 0.13 meV per atom in nine of ten, but about one magnetic run in fifty ended in another state."}, "notes": ["A learned potential took the relaxation's first steps, and DFT finished it. No distortion of lower symmetry was looked for, except any that an order of spins or orbitals brings, so the crystal may be unstable against one.", "The hull is built from a list of measured and predicted phases of these elements, in the same method. Most of those were relaxed by a learned potential and then loosely by DFT, which in a few left the potential's cell as it was.", "The states at the Fermi level are averaged over about 0.1 eV.", "A label such as Zn1 counts that element's sites, in the structure's order.", "The formation energy is relative to double hcp La, hcp Mg and hcp Zn.", "Our list of phases has no other structure of this formula, so none was compared."], "structure": {"cell": {"a": 8.912, "c": 13.109}, "sites": [["La", "3a", 0, 0, -0.0003], ["Mg", "3a", 0, 0, 0.2951], ["Zn", "3a", 0, 0, 0.5566], ["Zn", "3a", 0, 0, 0.7572], ["Zn", "9b", 0.1665, 0.8335, 0.1473], ["Zn", "9b", 0.1702, 0.8298, 0.4981], ["Zn", "9b", 0.1708, 0.8292, 0.8396], ["Zn", "18c", 0.0393, 0.3663, 0.3281]], "relaxed_in": "r²SCAN", "before_relaxation": {"source": "a calculated one from the Alexandria database", "space_group": "R3m", "cell": {"a": 9.044, "c": 13.3}, "sites": [["La", "3a", 0, 0, 0], ["Mg", "3a", 0, 0, 0.2941], ["Zn", "3a", 0, 0, 0.5522], ["Zn", "3a", 0, 0, 0.7563], ["Zn", "9b", 0.1669, 0.8331, 0.1463], ["Zn", "9b", 0.1712, 0.8288, 0.4999], ["Zn", "9b", 0.1725, 0.8275, 0.841], ["Zn", "18c", 0.0377, 0.3642, 0.329]]}}, "values": {"formation_energy_eV_per_atom": -0.153, "energy_above_hull_meV_per_atom": 58, "cohesive_energy_eV_per_atom": 1.77, "band_gap_eV": 0.0, "states_at_fermi_level_per_eV_per_atom": 0.22, "unenhanced_sommerfeld_coefficient_mJ_per_K2_per_mol_of_atoms": 0.51, "density_g_per_cm3": 7.04, "volume_Å3_per_atom": 15.82, "magnetic_order": "none", "dimensions_of_bonding": 3, "is_polar": true, "nearest_neighbours_Å": {"Zn–Zn": 2.56, "Mg–Zn": 2.98, "La–Zn": 3.18}, "neighbours": {"La": "19 Zn at 3.18 to 3.38 Å and 1 Mg at 3.87 Å", "Mg": "19 Zn at 2.98 to 3.74 Å and 1 La at 3.87 Å", "Zn1": "13 Zn at 2.63 to 2.98 Å and 1 Mg at 3.43 Å", "Zn2": "13 Zn at 2.63 to 2.93 Å and 1 La at 3.18 Å", "Zn3": "9 Zn at 2.56 to 2.76 Å, 1 La at 3.22 Å and 1 Mg at 3.22 Å", "Zn4": "10 Zn at 2.57 to 2.74 Å and 1 La at 3.35 Å", "Zn5": "9 Zn at 2.56 to 2.85 Å, 1 Mg at 2.98 Å and 2 La at 3.37 and 3.38 Å [distorted icosahedron]", "Zn6": "10 Zn at 2.56 to 2.98 Å, 1 Mg at 3.13 Å and 1 La at 3.19 Å"}, "lowest_mixture_of_other_formulas": [{"formula": "LaZn13", "space_group": "Fm-3c", "share_of_atoms": 0.737, "formation_energy_eV_per_atom": -0.249, "structure_is_from": "the Materials Project"}, {"formula": "Mg2Zn11", "space_group": "Pm-3", "share_of_atoms": 0.196, "formation_energy_eV_per_atom": -0.084, "structure_is_from": "the Materials Project"}, {"formula": "MgZn2", "space_group": "P6_3/mmc", "share_of_atoms": 0.068, "formation_energy_eV_per_atom": -0.165, "structure_is_from": "the Materials Project"}], "energy_above_that_mixture_meV_per_atom": 58}, "notes_on_the_results": {"notes": ["The relaxed crystal is itself among the listed phases, one from Alexandria.", "No lower state came from starting with parallel spins."]}, "run_times": {"relaxation_and_ground_state": ["The learned potential PET-MAD, first guess at the structure, which DFT may not use (19 atoms): 9 s on 4 vCPUs (Intel Xeon).", "r²SCAN single point, 2 runs (19 atoms): 27 s (32 k-points, spin-polarised) and 33 s (112 k-points, light settings) on 4 vCPUs (Intel Xeon).", "r²SCAN single point, 3 runs (19 atoms): from 16 s (112 k-points, spin-polarised, light settings) to 25 s (400 k-points) on 16 vCPUs (Intel Xeon), summing to 59 s.", "r²SCAN relaxation, 2 runs (19 atoms): 17 s (400 k-points, 4 steps) and 27 s (175 k-points, 6 steps) on 16 vCPUs.", "r²SCAN single point with band energies (19 atoms, 175 k-points, bands at 98 k-points): 31 s on 16 vCPUs (Intel Xeon).", "Together these used 40 vCPU-minutes."]}}